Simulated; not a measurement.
{"formula": "Mg5Zn12Ga2", "space_group": "C2/m", "property": "relaxed structure and formation energy", "method": {"name": "r²SCAN", "program": "dft", "known_error": "On alloys and other crystals with few anions or none in our tests, it missed measured formation enthalpies by 0.05 eV per atom and volumes by 1.5% on average. Its competing phases and elements may have used any of our builds. Put on one zero, their energies agreed within 0.13 meV per atom in nine of ten, but about one magnetic run in fifty ended in another state."}, "notes": ["The hull is built from a list of measured and predicted phases of these elements, in the same method. Most of those were relaxed by a learned potential and then loosely by DFT, which in a few left the potential's cell as it was.", "The states at the Fermi level are averaged over about 0.1 eV.", "A label such as Mg1 counts that element's sites, in the structure's order.", "The formation energy is relative to hcp Mg, hcp Zn and α-Ga.", "Our list of phases has no other structure of this formula, so none was compared."], "structure": {"cell": {"a": 15.326, "b": 6.588, "c": 6.328, "beta": 92.18}, "sites": [["Mg", "2a", 0, 0, 0], ["Mg", "4i", 0.2456, 0, 0.9342], ["Mg", "4i", 0.2948, 0, 0.4557], ["Zn", "4i", 0.1197, 0, 0.6003], ["Zn", "4i", 0.4534, 0, 0.8181], ["Zn", "8j", 0.112, 0.3049, 0.8544], ["Zn", "8j", 0.1425, 0.1912, 0.2488], ["Ga", "4h", 0, 0.2738, 0.5]], "relaxed_in": "r²SCAN", "before_relaxation": {"source": "a calculated one from the Alexandria database", "space_group": "C2/m", "cell": {"a": 14.531, "b": 6.859, "c": 6.635, "beta": 91.43}, "sites": [["Mg", "2a", 0, 0, 0], ["Mg", "4i", 0.2432, 0, 0.9284], ["Mg", "4i", 0.3025, 0, 0.4742], ["Zn", "4i", 0.1156, 0, 0.6014], ["Zn", "4i", 0.4477, 0, 0.8239], ["Zn", "8j", 0.1137, 0.3048, 0.8509], ["Zn", "8j", 0.148, 0.1863, 0.2459], ["Ga", "4h", 0, 0.287, 0.5]]}}, "values": {"formation_energy_eV_per_atom": -0.023, "energy_above_hull_meV_per_atom": 109, "cohesive_energy_eV_per_atom": 1.7, "band_gap_eV": 0.0, "states_at_fermi_level_per_eV_per_atom": 0.27, "unenhanced_sommerfeld_coefficient_mJ_per_K2_per_mol_of_atoms": 0.63, "density_g_per_cm3": 5.44, "volume_Å3_per_atom": 16.8, "magnetic_order": "none", "dimensions_of_bonding": 3, "is_polar": false, "nearest_neighbours_Å": {"Zn–Zn": 2.52, "Zn–Ga": 2.63, "Mg–Zn": 2.79}, "neighbours": {"Mg1": "10 Zn (4 at 2.82, 4 at 2.93 and 2 at 3.18 Å)", "Mg2": "9 Zn at 2.81 to 2.93 Å and 4 Mg (1 at 3.15, 1 at 3.36 and 2 at 3.40 Å) [1 more Zn at 3.30 Å]", "Mg3": "8 Zn (7 at 2.79 to 2.92 and 1 at 3.28 Å) and 2 Mg at 3.15 and 3.36 Å", "Zn1": "4 Zn (2 at 2.58 and 2 at 2.59 Å), 2 Ga at 2.63 Å and 3 Mg (1 at 2.81, 1 at 2.87 and 1 at 3.18 Å)", "Zn2": "7 Zn at 2.54 to 2.75 Å, 2 Ga at 2.63 Å and 2 Mg at 3.28 and 3.30 Å", "Zn3": "5 Zn at 2.57 to 2.75 Å, 1 Ga at 2.78 Å and 4 Mg at 2.79 to 2.90 Å", "Zn4": "4 Zn at 2.52 to 2.63 Å, 1 Ga at 2.80 Å and 5 Mg at 2.88 to 2.93 Å", "Ga": "8 Zn (4 at 2.63, 2 at 2.78 and 2 at 2.80 Å) and 1 Ga at 2.98 Å"}, "shortest_distances_of_other_pairs_Å": {"Mg–Ga": 3.48}, "lowest_mixture_of_other_formulas": [{"formula": "MgZn2", "space_group": "P6_3/mmc", "share_of_atoms": 0.501, "formation_energy_eV_per_atom": -0.165, "structure_is_from": "the Materials Project"}, {"formula": "Mg2Zn11", "space_group": "Pm-3", "share_of_atoms": 0.352, "formation_energy_eV_per_atom": -0.084, "structure_is_from": "the Materials Project"}, {"formula": "Mg2Ga5", "space_group": "I4/mmm", "share_of_atoms": 0.147, "formation_energy_eV_per_atom": -0.137, "structure_is_from": "the Materials Project"}], "energy_above_that_mixture_meV_per_atom": 109}, "notes_on_the_results": {"notes": ["DFT reaches this structure both by itself and after a learned potential has taken the relaxation's first steps. No distortion of lower symmetry was looked for, except any that an order of spins or orbitals brings, so the crystal may be unstable against one.", "No lower state came from starting with parallel spins.", "Its electrons could fill whole bands, but these overlap the next by at least 1.89 eV."]}, "run_times": {"relaxation_and_ground_state": ["The learned potential PET-MAD, first guess at the structure, which DFT may not use (19 atoms): 15 s on 4 vCPUs (AMD EPYC).", "r²SCAN single point, 2 runs (19 atoms, 36 k-points, spin-polarised): 44 to 51 s each on 4 vCPUs (Intel Xeon).", "r²SCAN single point, 4 runs (19 atoms): from 11 s (120 k-points, light settings) to 29 s (288 k-points) on 16 vCPUs (Intel Xeon), summing to 92 s.", "r²SCAN relaxation, 3 runs (19 atoms): from 30 s (48 k-points, 7 steps) to 65 s (288 k-points, 6 steps) on 16 vCPUs (Intel Xeon), summing to 2.1 min.", "r²SCAN single point with band energies (19 atoms, 144 k-points, bands at 229 k-points): 21 s on 16 vCPUs (AMD EPYC).", "Together these used 71 vCPU-minutes."]}}